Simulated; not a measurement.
{"formula": "Sr6Br5Cl7", "space_group": "Amm2", "property": "effective masses", "method": {"name": "r²SCAN+rVV10 without spin–orbit coupling or phonons, as the bare bands' conductivity masses, averaged over each edge's carriers at 300 K", "program": "The DFT code and BoltzTraP2 26.3.1", "known_error": "We have no test on bands as narrow as its holes', whose masses depend strongly on the functional, and whose real carriers often hop as small polarons, while in our tests the electrons' masses of 12 semiconductors were 8% off HSE06's."}, "notes": ["A carrier's mass is the harmonic mean over directions.", "The distance to the next band is the least at one k-point, among the states within 0.1 eV of the edge.", "A density-of-states mass gives the effective density of states at 300 K, and can lie under the conductivity mass where a band isn't parabolic.", "The remaining notes are on the crystal's structure and ground state.", "The gap of a halide in r²SCAN+rVV10 is typically 25 to 35% too narrow, by our tests."], "values": {"electron_mass_mₑ": 0.43, "electron_masses_by_direction_mₑ": {"along a": 0.4, "along c": 0.44, "along b": 0.47}, "electron_density_of_states_mass_mₑ": 0.43, "effective_density_of_conduction_states_at_300_K_per_cm3": 7e+18, "conduction_bottom_at": "Γ", "distance_to_the_next_conduction_band_eV": 0.4, "hole_mass_mₑ": 3.9, "hole_masses_by_direction_mₑ": {"along c": 3.0, "along b": 4.4, "along a": 4.9}, "hole_density_of_states_mass_mₑ": 3.1, "effective_density_of_valence_states_at_300_K_per_cm3": 1.4e+20, "valence_top_at": "Γ", "distance_to_the_next_valence_band_eV": 0.0}, "structure": {"cell": {"a": 13.592, "b": 9.344, "c": 9.966}, "sites": [["Sr", "2a", 0, 0, 0], ["Sr", "2b", 0.5, 0, 0.485], ["Sr", "4c", 0.1619, 0, 0.4815], ["Sr", "4c", 0.3329, 0, 0.9832], ["Br", "2a", 0, 0, 0.691], ["Br", "4c", 0.3305, 0, 0.6813], ["Br", "4c", 0.332, 0, 0.2858], ["Cl", "2a", 0, 0, 0.2926], ["Cl", "4e", 0.5, 0.1931, 0.9833], ["Cl", "8f", 0.1656, 0.1936, 0.9895]], "relaxed_in": "r²SCAN+rVV10", "starting_structure": "a calculated one from the Alexandria database"}, "ground_state": {"method": "r²SCAN+rVV10", "program": "dft", "energy_above_hull_meV_per_atom": 103, "magnetic_order": "none"}, "run_times": {"this_property": ["r²SCAN+rVV10 single point with band energies, 5 runs (18 atoms, 16 k-points): from 31 s (bands at 26 k-points) to 80 s (bands at 320 k-points) on 16 vCPUs (Intel Xeon), summing to 4.3 min.", "BoltzTraP2, band interpolation and Boltzmann transport (18 atoms, 10 bands, 249 irreducible k-points): 4 s on 4 vCPUs (AMD EPYC).", "Together these used 70 vCPU-minutes."]}}